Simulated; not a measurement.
{"formula": "Ba8CuIn2", "space_group": "C2/m", "property": "plasma frequency and Fermi velocity", "method": {"name": "r²SCAN", "program": "The DFT code and BoltzTraP2 26.3.1", "known_error": "In our tests on 28 metals, its plasma frequencies missed the measured ones by 13% in the median and were mostly too high, most of all in the magnets Fe and FeSn, at 1.7 and 2.6 times the measured."}, "notes": ["BoltzTraP2 interpolated the bands from 352 irreducible k-points. The sums over the Fermi surface are at 300 K, without spin–orbit coupling. The plasma frequency is Drude's, unscreened. All electrons are taken to have one mean free path λ, which isn't calculated. Correlations that make electrons heavier are left out.", "These are the figures of the magnetic order that is given, and can change much with that order."], "caution": "The crystal's structure or ground state is in some doubt; see the notes after the results.", "values": {"plasma_frequency_eV": 1.22, "rms_fermi_velocity_1e5_m_per_s": 1.96, "resistivity_times_mean_free_path_1e-16_ohm_m2": 67.6, "lowest_plasma_frequency_eV": 0.83, "highest_plasma_frequency_eV": 1.64, "resistivity_times_mean_free_path_along_best_axis_1e-16_ohm_m2": 40.9, "resistivity_times_mean_free_path_along_worst_axis_1e-16_ohm_m2": 126}, "structure": {"cell": {"a": 21.141, "b": 5.999, "c": 8.191, "beta": 107.4}, "sites": [["Ba", "4i", 0.0981, 0, 0.4294], ["Ba", "4i", 0.1568, 0, 0.9574], ["Ba", "4i", 0.2918, 0, 0.7052], ["Ba", "4i", 0.4725, 0, 0.2044], ["Cu", "2a", 0, 0, 0], ["In", "4i", 0.3163, 0, 0.2934]], "relaxed_in": "r²SCAN", "starting_structure": "a calculated one from the Alexandria database"}, "ground_state": {"method": "r²SCAN", "program": "dft", "energy_above_hull_meV_per_atom": 38, "magnetic_order": "antiferromagnetic"}, "notes_on_the_results": {"notes": ["The plasma frequency is 1.64 eV along b, 1.06 at 5° from a and 0.83 at 5° from the normal to the ab plane, with a root mean square of 1.22. On their own k-mesh, these sums have 0.67 states per eV and atom at the Fermi level.", "The resistivity times λ is 40.9 × 10⁻¹⁶ Ω m² along b, 83.7 at 5° from a and 126 at 5° from the normal to the ab plane, with a harmonic mean of 67.6.", "The remaining notes are on the crystal's structure and ground state.", "Only some starts reach its moments, and DFT often gives such a metal moments that the real one lacks, so this one's may not be real."]}, "run_times": {"this_property": ["r²SCAN single point with band energies, 5 runs (11 atoms, 200 k-points, spin-polarised): from 86 s (bands at 57 k-points) to 2.4 min (bands at 352 k-points) on 16 vCPUs (AMD EPYC), summing to 9.9 min.", "BoltzTraP2, band interpolation and Boltzmann transport, 3 runs (11 atoms, 16 bands): from 3 s (57 irreducible k-points) to 4 s (352 irreducible k-points) on 4 vCPUs (AMD EPYC), summing to 10 s.", "Together these used 2.7 vCPU-hours."]}}